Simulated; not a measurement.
{"formula": "Ni7Pt", "space_group": "Fm-3m", "property": "surface energy and work function", "of": {"face": "(1 1 0)", "terminations": ["4 Ni, with Ni3Pt at 1.26 Å beneath it as cut", "Ni3Pt, with 4 Ni at 1.26 Å beneath it as cut"]}, "method": {"name": "r²SCAN on a slab", "program": "dft", "known_error": "In our r²SCAN tests on four faces of Fe and Ni, work functions were 0.25 to 1.0 eV too low, and Fe's mean surface energy matched measurement; other magnets' are untested."}, "notes": ["The slab was started in the crystal's magnetic order, and no other was tried at the face.", "The surface stress is rough: in our test on one face of a metal, it went from 0.8 to 1.9 N/m with the mesh and the thickness.", "The moments are sizes, for each element's outermost atoms, however deep those lie. Each is within a sphere whose radius is about 0.4 of its atom's shortest bond, so a change in that bond at the face changes the value by that alone.", "The cut breaks 50.2 Ni–Ni (2.52 Å) and 16.7 Ni–Pt (2.52 Å) bonds per nm², for the two new faces together.", "The slab's two sides differ, so its energy and stress are their means, and any pair of numbers is in the order of the terminations.", "The slab is bare and stoichiometric. A learned potential (PET-OMat) chose its cut and starting positions, from which r²SCAN relaxed it, with its middle held. A reconstruction may have been missed, and no other thickness was tried.", "The values leave out spin–orbit coupling.", "The remaining notes are on the crystal's structure and ground state.", "r²SCAN can give a metal moments that are too large, or that the real one lacks, and can choose the wrong order."], "values": {"mean_surface_energy_J_per_m2": 2.32, "work_function_eV": [4.36, 4.4], "mean_tensile_surface_stress_averaged_over_directions_N_per_m": 2.0, "outer_atoms_move_out_from_slab_middle_A": [{"Ni": -0.12}, {"Ni": -0.09, "Pt": 0.02}], "moment_within_spheres_of_topmost_atoms_μB": [{"Ni": 1.01}, {"Ni": 1.0}], "their_moment_within_spheres_in_the_crystal_μB": [{"Ni": 0.81}, {"Ni": 0.85}]}, "structure": {"cell": {"a": 7.119}, "sites": [["Ni", "4a", 0, 0, 0], ["Ni", "24d", 0, 0.25, 0.25], ["Pt", "4b", 0.5, 0.5, 0.5]], "relaxed_in": "r²SCAN", "starting_structure": "a calculated one from the Alexandria database", "slab": {"atoms": 40, "thickness_A": 12.6, "surface_cell": {"a": 5.03, "b": 7.12, "gamma": 90.0}}}, "ground_state": {"method": "r²SCAN", "program": "dft", "energy_above_hull_meV_per_atom": 10, "magnetic_order": "ferromagnetic"}, "notes_on_the_results": {"notes": ["Another cut of this face gives 2.37 J/m²."]}, "run_times": {"this_property": ["The learned potential PET-OMat, first guess at the structure, which DFT may not use (8 atoms): 9 s on 4 vCPUs (AMD EPYC).", "The learned potential PET-OMat, screening and relaxations of candidate slabs, 3 runs (at most 96 atoms): from 24 s (1 face) to 52 s (7 faces) on 16 vCPUs (AMD EPYC), summing to 1.8 min.", "r²SCAN relaxation in a fixed cell, 3 runs (spin-polarised, cell with vacuum): from 45 s (24 atoms, 64 k-points, 4 steps) to 5.2 min (40 atoms, 48 k-points, 4 steps) on 16 vCPUs (AMD EPYC), summing to 9.8 min.", "r²SCAN relaxation in a fixed cell (24 atoms, 64 k-points, spin-polarised, cell with vacuum, 5 steps): 5 s on one H100 GPU.", "r²SCAN single point, 5 runs (spin-polarised): from 2.7 min (8 atoms, 1,936 k-points) to 9.8 min (24 atoms, 121 k-points, cell with vacuum) on 4 vCPUs, summing to 25 min.", "r²SCAN single point, 2 runs (40 atoms, 88 k-points, spin-polarised, cell with vacuum): 3.6 to 5.2 min each on 16 vCPUs (AMD EPYC).", "Together these used 7.1 vCPU-hours and 5 s of an H100.", "These runs were for 4 cuts of its faces together."]}}